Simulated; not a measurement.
{"formula": "Mg3(BO3)2", "space_group": "Pnnm", "property": "point defect", "of": {"defect": "Si on B's site"}, "method": {"name": "DD-RSH-CAM supercell at one k-point, with the atoms held where r²SCAN left them after a search in PBEsol, and corrected for its size", "program": "VASP 6.6.1, with our DFT code for the band gap and the permittivities, and pydefect 0.10.1 for the correction", "known_error": "Seventeen donors' levels were 0.19 eV from measured ones on average, but the six deeper than 0.1 eV were 0.4 off and the worst 1.7."}, "notes": ["Charges from +1 to −1 were calculated, in a supercell of 88 atoms whose images lie 10.0 Å apart. There, at one mean-value k-point, away from Γ, VASP relaxed eleven defect structures with PBEsol, and then, with r²SCAN, the best at each charge that the defect held. A relaxation stops, often at its first step in the second functional, once it is predicted to gain under 4 meV more in the first or 8 meV in the second, and that gain is counted. One that runs out of steps may have up to 50 meV left. The size correction (after Kumagai and Oba) uses a static permittivity of 7.0 to 7.4 by axis.", "Only the nearest neighbours are listed, so longer bonds may be left out.", "In our tests on nine oxides of Zn, Cd or main-group metals, DD-RSH-CAM's gap was always wider than the measured one, by 0.7 eV on average. So this gap may be too wide, and levels may lie nearer one edge or both than is given.", "The remaining notes are on the crystal's structure and ground state.", "The gap in r²SCAN is typically 20 to 30% too narrow, by our tests."], "structure": {"cell": {"a": 4.499, "b": 5.39, "c": 8.411}, "sites": [["Mg", "2a", 0, 0, 0], ["Mg", "4f", 0, 0.5, 0.1867], ["B", "4g", 0.4539, 0.2555, 0], ["O", "4g", 0.2508, 0.6793, 0], ["O", "8h", 0.2019, 0.7044, 0.3609]], "relaxed_in": "r²SCAN", "starting_structure": "a measured one from the Crystallography Open Database"}, "values": {"host_band_gap_eV": 9.7, "stable_charges": [1, -1], "transition_levels": [{"charges": "+1/-1", "above_valence_band_eV": 7.19, "below_conduction_band_eV": 2.51}]}, "ground_state": {"method": "r²SCAN", "program": "our DFT code", "energy_above_hull_meV_per_atom": 0, "magnetic_order": "none"}, "notes_on_the_results": {"notes": ["VASP then ran DD-RSH-CAM on three of the defect's structures and on the perfect cell, with the atoms held. Those are the states that were stable in r²SCAN or might become so, and the hybrid hasn't tested any other charge. The valence-band top is the perfect cell's highest level, moved by r²SCAN's step from its k-point to the true top, and the gap of 9.7 eV is DD-RSH-CAM's by our DFT code. DD-RSH-CAM's share of exact exchange falls from 100% at short range to 36% at long range, which is the inverse of the crystal's electronic permittivity, and is half way between at 0.3 Å.", "As the Fermi level rises through the gap, the defect's charge goes from +1 to −1. (+1/−1) lies 7.19 eV above the valence-band top and 2.51 eV below the conduction-band bottom. It takes more than one electron at once (negative U), and there the charge 0 lies 0.34 eV higher.", "Counting from the valence-band top, the study from r²SCAN's energies, in HSE06's gap of 7.3 eV, has (+1/−1) at 5.30 eV. That puts (+1/−1) 1.96 eV below HSE06's conduction-band bottom.", "At a charge of +1, it has 4 O at 1.59 to 1.70 Å, where B had 3 O at 1.39 Å, and lies 0.4 Å off the site. At a charge of −1, it has 3 O at 1.63 Å, where B had 3 O at 1.39 Å, and lies 0.4 Å off the site."]}, "run_times": {"this_property": ["Our DFT code, r²SCAN DFPT permittivity and Born charges with their ground state (22 atoms, 48 k-points, further k-points of its own for the field's response): 13 s on 16 vCPUs (AMD EPYC).", "Our DFT code, RPA@r²SCAN dielectric matrix at one q-point with its ground state (22 atoms, 4 k-points, 851 empty bands, 150 eV screening cutoff): 34 s on 16 vCPUs (AMD EPYC).", "Our DFT code, DD-RSH-CAM single point (22 atoms, 32 k-points): 39 s on 16 vCPUs (AMD EPYC).", "Our DFT code, DD-RSH-CAM's screened stand-in single point with band energies (22 atoms, 32 k-points, bands at 1 k-point): 47 s on 16 vCPUs (AMD EPYC).", "Our DFT code, r²SCAN single point (22 atoms, 48 k-points): 7 s on 4 vCPUs (AMD EPYC).", "Our DFT code, HSE06 single point with band energies (22 atoms, 32 k-points, bands at 1 k-point): 38 s on 16 vCPUs (AMD EPYC).", "Our DFT code, r²SCAN single point with band energies (22 atoms, 108 k-points, bands at 4 k-points): 11 s on 4 vCPUs (AMD EPYC).", "Our DFT code, r²SCAN DFPT Γ-point phonons, permittivity and Born charges with their ground state (22 atoms, 48 k-points, further k-points of its own for the field's response): 25 s on 16 vCPUs (AMD EPYC).", "pydefect, finite-size charge corrections, 12 runs: 2 to 4 s each on 4 vCPUs, summing to 31 s.", "Its runs, timed or not, include those on the perfect crystal, and the semilocal search for the defect's structures."]}}